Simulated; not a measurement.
{"formula": "Na2LiInBr4", "space_group": "Cmcm", "property": "electric field gradients and quadrupole couplings", "method": {"name": "r²SCAN+rVV10", "program": "dft", "known_error": "In our tests on 74 crystals, 83 quadrupole couplings of various elements lay typically 10% from the measured ones, and within 25% four times in five, though small ones can be far off."}, "notes": ["The gradients are for atoms at rest. Vzz is the tensor's principal value of largest size. A coupling is the size of eQVzz/h, for the isotope's tabulated quadrupole moment Q (Stone, IAEA, INDC(NDS)-0833, 2021). A site's number counts its element's sites in the structure's order.", "Spin–orbit coupling is left out, which can move the gradients at and beside In. In our tests it moved some heavy elements' by next to nothing, and Bi's in Bi₂Se₃ by over half.", "The remaining notes are on the crystal's structure and ground state.", "The gap of a halide in r²SCAN+rVV10 is typically 25 to 35% too narrow, by our tests."], "caution": "Some of these results are doubtful; see the notes after them.", "structure": {"cell": {"a": 4.229, "b": 14.342, "c": 14.5}, "sites": [["Na", "8f", 0, 0.3727, 0.0505], ["Li", "4c", 0, 0.8436, 0.25], ["In", "4c", 0, 0.119, 0.25], ["Br", "4a", 0, 0, 0], ["Br", "4c", 0, 0.436, 0.25], ["Br", "8f", 0, 0.2627, 0.6167]], "relaxed_in": "r²SCAN+rVV10", "starting_structure": "a calculated one from the Alexandria database"}, "values": {"sites": {"Na": {"Vzz_1e21_V_per_m2": 0.24, "asymmetry": 0.25, "isotope": "23Na", "quadrupole_coupling_size_MHz": 0.597, "highest_NQR_line_MHz": 0.301}, "Li": {"Vzz_1e21_V_per_m2": -0.008, "asymmetry": 0.55, "isotope": "7Li", "quadrupole_coupling_size_MHz": 0.0082, "highest_NQR_line_MHz": 0.0043}, "In": {"Vzz_1e21_V_per_m2": 1.06, "asymmetry": 0.96, "isotope": "115In", "quadrupole_coupling_size_MHz": 19.7, "highest_NQR_line_MHz": 3.03}, "Br1": {"Vzz_1e21_V_per_m2": -2.63, "asymmetry": 0.44, "Vzz_axis": "at 87° to its shortest bond (to Na)", "isotope": "79Br", "quadrupole_coupling_size_MHz": 19.7, "highest_NQR_line_MHz": 10.1}, "Br2": {"Vzz_1e21_V_per_m2": -4.29, "asymmetry": 0.84, "Vzz_axis": "along c", "isotope": "79Br", "quadrupole_coupling_size_MHz": 32.0, "highest_NQR_line_MHz": 17.8}, "Br3": {"Vzz_1e21_V_per_m2": -1.2, "asymmetry": 0.98, "isotope": "79Br", "quadrupole_coupling_size_MHz": 8.99, "highest_NQR_line_MHz": 5.16}}}, "ground_state": {"method": "r²SCAN+rVV10", "program": "dft", "energy_above_hull_meV_per_atom": 40, "magnetic_order": "none"}, "notes_on_the_results": {"notes": ["By Löwdin's projections, Br1's p orbital along the axis of Vzz holds 1.91 electrons, and the two across it 1.91 each on average; Br2's p orbital along the axis of Vzz holds 1.92 electrons, and the two across it 1.86 each on average; Br3's p orbital along the axis of Vzz holds 1.87 electrons, and the two across it 1.88 each on average. These counts move charge from anions to cations, so they compare only between sites with like neighbours, and to about 0.03 electron. In our tests an imbalance of under 0.2 electron followed the gradient poorly.", "Where the asymmetry is near 1, Vzz's sign and axis say little."]}, "run_times": {"this_property": ["r²SCAN+rVV10 single point with electric field gradients (16 atoms, 96 k-points): 15 s on 16 vCPUs (Intel Xeon).", "r²SCAN+rVV10 single point (16 atoms, 96 k-points): 19 s on 16 vCPUs (Intel Xeon).", "Together these used 9.1 vCPU-minutes."]}}